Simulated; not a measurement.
{"formula": "Ca3CoMnO6", "space_group": "C2/c", "property": "phonon spectrum", "method": {"name": "harmonic phonons by finite displacements in r²SCAN+U", "program": "Our DFT code for the forces and phonopy 4.13 for the interpolation, with our own scripts for the force constants and sums", "known_error": "In our tests of r²SCAN, 11 of 136 crystals with a measured structure had an imaginary mode, and in 7 crystals whose lowest mode was at 20i to 73i cm⁻¹, VASP's lay within 9 cm⁻¹ of it."}, "notes": ["The force constants are from frozen waves at 6 distinct wavevectors, on a superlattice that is at least 12 Å across.", "The LO–TO splitting is from Born charges and ε∞ found by perturbation theory in our DFT code with PBEsol+U, on the crystal as relaxed in PBEsol+U, with a U of 3.32 eV on Co and 3.9 eV on Mn, so the longitudinal modes and the highest frequency are less sure than the rest.", "The zone's boundary is listed only where a wave doubles the cell.", "The forces are those of its calculated ferrimagnetic order at 0 K.", "The dispersion's lines are in the reciprocal axes of the conventional cell, and run from Γ up to the wave that doubles the primitive cell. A point with * is interpolated, which is least sure for the lowest branches, and can make a real mode imaginary. At ζ = 0 the longitudinal modes have their shift for that direction. A mode with * that lies below the lowest calculated one may be the interpolation's own error.", "A negative frequency is an imaginary one.", "Wavevectors q are in the reciprocal axes of the conventional cell.", "The remaining notes are on the crystal's structure and ground state.", "In our tests on oxides, the gap in r²SCAN with a U missed measured ones by 0.5 eV on average, and was about as often too wide as too narrow.", "r²SCAN+U can choose the wrong magnetic order, or give one to a crystal that really has none.", "With a U, an order of the d orbitals can distort a crystal far more than it really does."], "caution": "Some of these results are doubtful; see the notes after them.", "structure": {"cell": {"a": 8.809, "b": 9.118, "c": 6.32, "beta": 92.64}, "sites": [["Ca", "4e", 0, 0.1107, 0.25], ["Ca", "8f", 0.1829, 0.43, 0.3877], ["Co", "4e", 0, 0.7454, 0.25], ["Mn", "4c", 0.25, 0.25, 0], ["O", "8f", 0.0644, 0.3508, 0.0434], ["O", "8f", 0.1309, 0.0845, 0.9156], ["O", "8f", 0.2333, 0.3142, 0.7137]], "relaxed_in": "r²SCAN+U (U = 2.3 eV on Co and 1.7 eV on Mn)", "starting_structure": "a measured one from the Crystallography Open Database"}, "values": {"has_imaginary_modes": true, "most_imaginary_frequency_cm-1": -83, "most_imaginary_at": "q = (1, 0, 0)", "highest_frequency_cm-1": 675, "optical_frequencies_at_gamma_cm-1": [-72, -39, 137, 168, 172, 177, 177, 179, 179, 181, 195, 196, 199, 203, 205, 205, 221, 225, 230, 239, 243, 245, 248, 248, 251, 262, 263, 266, 273, 295, 295, 297, 302, 313, 316, 323, 330, 376, 376, 400, 405, 418, 421, 432, 433, 438, 442, 447, 447, 503, 506, 507, 525, 534, 538, 538, 569, 572, 573, 576, 580, 658, 669], "frequencies_at_zone_boundary_cm-1": {"q = (1, 0, 0)": [-83, -63, 115, 124, 131, 138, 147, 150, 151, 155, 162, 172, 186, 190, 197, 202, 209, 212, 213, 216, 226, 228, 230, 235, 249, 252, 252, 255, 266, 270, 273, 284, 290, 292, 295, 301, 308, 324, 330, 340, 366, 376, 390, 406, 417, 418, 438, 441, 451, 451, 452, 458, 507, 509, 509, 513, 531, 532, 563, 576, 578, 580, 643, 653, 660, 675], "q = (1/2, 1/2, 0)": [-68, -46, 101, 106, 117, 122, 155, 156, 168, 168, 176, 177, 188, 192, 197, 197, 202, 208, 212, 213, 216, 218, 225, 228, 236, 236, 249, 254, 262, 264, 282, 284, 288, 292, 301, 303, 335, 344, 349, 354, 356, 358, 406, 409, 418, 420, 433, 435, 448, 450, 453, 453, 503, 504, 523, 525, 537, 540, 555, 556, 572, 575, 640, 646, 666, 667], "q = (1/2, 1/2, 1/2)": [-49, 34, 112, 124, 126, 131, 142, 148, 151, 157, 176, 177, 188, 194, 196, 208, 209, 212, 214, 215, 225, 227, 228, 241, 242, 250, 254, 260, 263, 269, 273, 276, 286, 290, 290, 305, 312, 322, 331, 340, 365, 380, 390, 404, 417, 421, 439, 442, 448, 451, 452, 458, 507, 508, 510, 511, 529, 532, 569, 576, 577, 579, 647, 652, 660, 675], "q = (1, 0, 1/2)": [-34, -34, 130, 130, 145, 145, 157, 157, 163, 163, 179, 179, 186, 186, 198, 198, 203, 203, 214, 214, 218, 218, 230, 230, 244, 244, 246, 246, 253, 253, 264, 264, 287, 287, 320, 320, 341, 341, 352, 352, 358, 358, 399, 399, 404, 404, 440, 440, 444, 444, 447, 447, 508, 508, 510, 510, 513, 513, 609, 609, 614, 614, 616, 616, 668, 668], "q = (0, 0, 1/2)": [30, 30, 100, 100, 126, 126, 162, 162, 168, 168, 170, 170, 192, 192, 194, 194, 206, 206, 215, 215, 220, 220, 227, 227, 239, 239, 244, 244, 260, 260, 282, 282, 290, 290, 303, 303, 339, 339, 346, 346, 363, 363, 410, 410, 419, 419, 433, 433, 448, 448, 452, 452, 504, 504, 523, 523, 542, 542, 555, 555, 572, 572, 646, 646, 667, 667]}, "dispersion_cm-1": {"(ζ, 0, 0)": {"ζ = 0": [-72, 0, 0, 0, 17, 137, 170, 172, 177, 177, 179, 179, 181, 195, 196, 199, 203, 205, 207, 221, 225, 230, 243, 245, 248, 248, 251, 252, 262, 263, 269, 273, 295, 295, 297, 302, 313, 318, 323, 376, 376, 383, 400, 405, 418, 421, 433, 438, 442, 444, 447, 468, 506, 507, 507, 534, 538, 538, 567, 569, 572, 573, 579, 657, 658, 669], "ζ = 1/2*": [-69, -48, 79, 82, 136, 144, 149, 162, 165, 167, 167, 175, 184, 190, 194, 194, 205, 206, 211, 214, 218, 224, 226, 230, 237, 242, 250, 259, 264, 268, 275, 282, 287, 289, 291, 319, 340, 341, 343, 354, 355, 362, 403, 412, 414, 423, 434, 438, 441, 444, 449, 465, 500, 512, 513, 519, 538, 544, 550, 559, 579, 588, 621, 655, 667, 667], "ζ = 1": [-83, -63, 115, 124, 131, 138, 147, 150, 151, 155, 162, 172, 186, 190, 197, 202, 209, 212, 213, 216, 226, 228, 230, 235, 249, 252, 252, 255, 266, 270, 273, 284, 290, 292, 295, 301, 308, 324, 330, 340, 366, 376, 390, 406, 417, 418, 438, 441, 451, 451, 452, 458, 507, 509, 509, 513, 531, 532, 563, 576, 578, 580, 643, 653, 660, 675]}, "(0, ζ, 0)": {"ζ = 0": [-72, -39, 0, 0, 0, 137, 168, 172, 177, 178, 179, 179, 181, 195, 196, 199, 203, 205, 205, 221, 225, 230, 239, 245, 248, 248, 251, 261, 262, 263, 266, 295, 295, 297, 302, 313, 316, 319, 330, 352, 376, 380, 400, 405, 417, 424, 432, 433, 438, 442, 447, 467, 503, 507, 525, 534, 535, 538, 538, 572, 573, 576, 576, 658, 660, 669], "ζ = 1/2*": [-84, -44, 74, 83, 121, 142, 153, 156, 165, 175, 177, 177, 178, 184, 193, 199, 206, 207, 217, 220, 222, 226, 230, 242, 245, 246, 254, 256, 262, 265, 276, 279, 295, 296, 296, 311, 322, 327, 333, 344, 370, 376, 394, 410, 411, 428, 431, 438, 442, 446, 453, 459, 507, 509, 517, 517, 532, 534, 558, 561, 572, 585, 617, 657, 659, 672], "ζ = 2/3*": [-85, -52, 93, 104, 141, 141, 145, 145, 157, 171, 171, 174, 185, 187, 198, 200, 203, 204, 217, 220, 224, 229, 232, 236, 247, 249, 250, 252, 262, 262, 277, 279, 294, 295, 302, 306, 321, 322, 332, 341, 368, 375, 392, 407, 414, 424, 435, 438, 446, 448, 456, 457, 506, 508, 513, 518, 532, 532, 558, 567, 575, 585, 631, 655, 659, 673], "ζ = 1": [-83, -63, 115, 124, 131, 138, 147, 150, 151, 155, 162, 172, 186, 190, 197, 202, 209, 212, 213, 216, 226, 228, 230, 235, 249, 252, 252, 255, 266, 270, 273, 284, 290, 292, 295, 301, 308, 324, 330, 340, 366, 376, 390, 406, 417, 418, 438, 441, 451, 451, 452, 458, 507, 509, 509, 513, 531, 532, 563, 576, 578, 580, 643, 653, 660, 675]}, "(0, 0, ζ)": {"ζ = 0": [-72, 0, 0, 0, 48, 137, 169, 172, 177, 177, 179, 179, 181, 195, 196, 199, 203, 205, 206, 221, 225, 230, 243, 245, 248, 248, 251, 258, 263, 265, 273, 283, 295, 295, 297, 302, 313, 316, 323, 370, 376, 383, 400, 405, 418, 421, 433, 436, 438, 442, 447, 469, 506, 507, 509, 534, 538, 538, 558, 569, 572, 573, 579, 658, 662, 669], "ζ = 1/4*": [-56, 47, 53, 71, 98, 131, 165, 167, 172, 174, 176, 179, 183, 188, 192, 198, 202, 211, 213, 217, 222, 225, 233, 237, 240, 245, 250, 255, 263, 267, 273, 285, 285, 291, 296, 312, 324, 329, 330, 360, 372, 375, 401, 410, 420, 421, 433, 435, 440, 442, 451, 462, 502, 506, 519, 527, 539, 541, 555, 559, 571, 572, 613, 659, 661, 670], "ζ = 1/2": [30, 30, 100, 100, 126, 126, 162, 162, 168, 168, 170, 170, 192, 192, 194, 194, 206, 206, 215, 215, 220, 220, 227, 227, 239, 239, 244, 244, 260, 260, 282, 282, 290, 290, 303, 303, 339, 339, 346, 346, 363, 363, 410, 410, 419, 419, 433, 433, 448, 448, 452, 452, 504, 504, 523, 523, 542, 542, 555, 555, 572, 572, 646, 646, 667, 667]}}, "density_of_states": {"bin_width_cm-1": 40, "percent_of_modes": [1, 1, 2, 6, 11, 14, 10, 7, 6, 3, 8, 6, 6, 5, 5, 2, 5], "percent_imaginary": 2.4}, "mean_frequency_cm-1": null, "zero_point_energy_meV_per_atom": null, "vibrational_entropy_J_per_K_mol_atoms": null, "isochoric_heat_capacity_J_per_K_mol_atoms": null}, "ground_state": {"method": "r²SCAN+U", "program": "our DFT code", "energy_above_hull_meV_per_atom": 0, "magnetic_order": "ferrimagnetic"}, "notes_on_the_results": {"notes": ["There are imaginary modes at 5 of the 6 wavevectors that were calculated. The lowest calculated mode is 83i cm⁻¹ at the zone-boundary point q = (1, 0, 0). It has 45% of its kinetic energy on Co, 42% on O and 12% on Ca. So the crystal would distort at 0 K, unless zero-point motion prevents it. Heat can make such a structure stable, which harmonic phonons can't show.", "The optical frequencies at Γ are without the shift of the longitudinal modes, which takes none above the highest.", "The sums over the modes don't count as values, since they need every mode to be real. With every imaginary mode, which is 2.4% of all, taken as a real one of the same size, the sums over the zone give a mean frequency of 329 cm⁻¹, a zero-point energy of 61.2 meV per atom, and at 298 K an entropy of 19.9 and a heat capacity of 19.9 J/(K·mol of atoms). The lowest gap in the spectrum runs from 471 to 499 cm⁻¹.", "Its d or f orbitals are ordered, and how its modes split depends on which of their states the search found.", "The remaining notes are on the crystal's structure and ground state.", "The crystal's relaxation began in space group R-3c with 22 atoms in the primitive cell, and didn't keep that symmetry."]}, "run_times": {"this_property": ["Our DFT code, r²SCAN+U single point, 161 runs (spin-polarised): from 22 s (22 atoms, 96 k-points) to 5.0 min (44 atoms, 48 k-points) on 16 vCPUs, summing to 7.8 h.", "Our DFT code, PBEsol+U single point, 4 runs (22 atoms, spin-polarised): from 10 s (24 k-points, light settings) to 14 s (36 k-points) on 4 vCPUs (AMD EPYC), summing to 49 s.", "Our DFT code, PBEsol+U search for the lowest filling of the orbitals, 2 runs (22 atoms, 12 k-points, spin-polarised, light settings): 7 to 66 s each on 4 vCPUs (AMD EPYC).", "Our DFT code, PBEsol+U relaxation, 2 runs (22 atoms, spin-polarised): 15 s (150 k-points, 2 steps) and 20 s (36 k-points, 7 steps) on 16 vCPUs (AMD EPYC).", "Our DFT code, PBEsol+U single point with band energies, 2 runs (22 atoms, 150 k-points, spin-polarised): 16 s (bands at 10 k-points) and 29 s (bands at 100 k-points) on 16 vCPUs (AMD EPYC).", "Our DFT code, PBEsol+U DFPT permittivity and Born charges with their ground state (22 atoms, 54 k-points, 96-point k-mesh for the field's response in a reduced basis, spin-polarised): 4.1 min on 16 vCPUs (AMD EPYC).", "phonopy, phonon spectrum and thermal properties from given force constants (22 atoms): 22 s on 4 vCPUs (Intel Xeon).", "phonopy, phonon density of states from given force constants (22 atoms): 7 s on 4 vCPUs (Intel Xeon).", "phonopy, phonon dispersion from given force constants (22 atoms): 2 s on 4 vCPUs (Intel Xeon).", "Together these used 126 vCPU-hours."]}}